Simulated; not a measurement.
{"formula": "Sr5IrSnN2", "space_group": "P4/mmm", "property": "Mössbauer parameters", "of": {"nucleus": "119Sn"}, "method": {"name": "r²SCAN+rVV10", "program": "dft", "known_error": "In our tests its isomer shifts missed 27 measured ones by 0.12 mm/s on average, and its splittings were typically a quarter off, and too large for tin(II)."}, "notes": ["The parameters are for atoms at rest. Velocities are for the γ ray of 23.87 keV. The splitting has the sign of eQVzz, for the excited level's tabulated quadrupole moment Q of −132 mb (Stone, IAEA, INDC(NDS)-0833, 2021).", "The hyperfine field rests on the calculated magnetic order, leaves out its orbital and dipolar parts, and isn't given as a value. At Sb in Pd₂MnSb it was 15% too large (Phys. Rev. C 13, OSTI 7362589).", "The isomer shift is against CaSnO₃ or SnO₂, from the density at the nucleus by a straight line that is fitted to the measured shifts of 27 sites. How well it ranks similar crystals hasn't been tested.", "Spin–orbit coupling is left out, which can move the gradients at and beside Ir and Sn. In our tests it moved some heavy elements' by next to nothing, and Bi's in Bi₂Se₃ by over half.", "The gradients are those of the magnetic state, whose order, uneven filling of the orbitals or slight distortion can give a site a gradient or an asymmetry that the structure's symmetry forbids.", "The remaining notes are on the crystal's structure and ground state.", "The magnetic orders were compared without spin–orbit coupling, which is strong on Ir, and can change which is lowest.", "r²SCAN+rVV10 can give a metal moments that are too large, or that the real one lacks, and can choose the wrong order."], "values": {"sites": {"Sn": {"isomer_shift_mm_per_s": 1.75, "quadrupole_splitting_mm_per_s": -0.33, "Vzz_1e21_V_per_m2": 3.98, "asymmetry": 0, "Vzz_axis": "along c", "contact_hyperfine_field_T": null}}}, "structure": {"cell": {"a": 5.279, "c": 8.908}, "sites": [["Sr", "1a", 0, 0, 0], ["Sr", "4i", 0, 0.5, 0.2838], ["Ir", "1b", 0, 0, 0.5], ["Sn", "1c", 0.5, 0.5, 0], ["N", "2g", 0, 0, 0.2838]], "relaxed_in": "r²SCAN+rVV10", "starting_structure": "a calculated one from the Alexandria database"}, "ground_state": {"method": "r²SCAN+rVV10", "program": "dft", "energy_above_hull_meV_per_atom": 15, "magnetic_order": "antiferromagnetic"}, "notes_on_the_results": {"notes": ["At Sn the calculation gives a contact hyperfine field of zero.", "By Löwdin's projections, Sn's valence shell holds 1.31 s and 3.28 p electrons, of which the p orbital along the axis of Vzz holds 1.09 electrons, and the two across it 1.10 each on average. These counts move charge from anions to cations, so they compare only between sites with like neighbours, and to about 0.03 electron. In our tests an imbalance of under 0.2 electron followed the gradient poorly. In a few test crystals an s electron was worth about +3.6 mm/s of shift, and a p electron −0.4."]}, "run_times": {"this_property": ["r²SCAN+rVV10 single point with electric field gradients, 2 runs (18 atoms, spin-polarised): 32 s (196 k-points) and 56 s (392 k-points) on 16 vCPUs (AMD EPYC).", "r²SCAN+rVV10 single point (18 atoms, 196 k-points, spin-polarised): 40 s on 16 vCPUs (AMD EPYC).", "Together these used 34 vCPU-minutes."]}}